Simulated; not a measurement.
{"formula": "GeTe", "space_group": "R3m", "property": "phonon-limited carrier mobility", "of": {"carriers": "holes"}, "method": {"name": "An attempt at the iterated Boltzmann equation with all phonons and electron–phonon matrix elements in PBEsol at the structure given, dipoles and quadrupoles included, on bands that our own script fitted to HSE06's, with spin–orbit coupling in the bands but not in the permittivities", "program": "ABINIT 10.8.3, and our DFT code for HSE06's bands"}, "notes": ["The remaining notes are on the crystal's structure and ground state.", "A real form can lie above another if it is made at high pressure or temperature. DFT can also misrank two forms, as r²SCAN puts rutile above anatase, and hcp Co above bcc.", "Without spin–orbit coupling, a narrow gap in r²SCAN+rVV10 of a compound of Sb, Te, Hg or Tl can be too wide as well as too narrow."], "caution": "Some of these results are doubtful; see the notes after them.", "values": {"drift_mobility_300K_cm2_per_V_s": null}, "structure": {"cell": {"a": 4.172, "c": 10.811}, "sites": [["Ge", "3a", 0, 0, 0], ["Te", "3a", 0, 0, 0.4677]], "relaxed_in": "r²SCAN+rVV10", "starting_structure": "a calculated one from the Materials Project"}, "measured": ["The measured electronic permittivity is about 32, without the free carriers' part, by infrared ellipsometry, on a polycrystalline film (Yang et al., Scientific Reports, 2019).", "The measured hole mobility is 150 cm²/(V s), annealed to reduce its Ge vacancies, at 300 K (Zhang et al., Advanced Functional Materials, 2024).", "Defects scatter too, so a real sample's value tends to lie below a perfect crystal's."], "ground_state": {"method": "r²SCAN+rVV10", "program": "our DFT code", "energy_above_hull_meV_per_atom": 24, "magnetic_order": "none"}, "notes_on_the_results": {"notes": ["No value is given, since our fit of PBEsol's bands to HSE06's misses some of HSE06's levels near the edge by too much. The valleys that are named are PBEsol's, so their places and number may be wrong, above all if it inverts the bands.", "The run's numbers follow all the same, and may be far off. Its mobility at 300 K came out at 900 cm²/(V s).", "The holes lie in six valleys near k = (0.17, 0, 0.73) in the cell's reciprocal vectors. The band's next maximum is 0.30 eV further from the gap, in three valleys at the zone-boundary point k = (0.5, 0, 0.5) in the cell's reciprocal vectors. The valleys' places and number are PBEsol's.", "Averaged over the holes at 300 K, their conductivity mass is 0.26 mₑ as a mean over directions and their density-of-states mass, for all the valleys together, 1.02 mₑ. The mobility and that conductivity mass imply that they lose their momentum every 130 fs.", "With PBEsol's gap widened by 0.28 eV, and without spin–orbit coupling, the electronic permittivity is 30.6 and the static one 62.7 as a mean over directions. The difference between their inverses, 0.017, and the polar phonons' energy set how strongly those of long wavelength scatter. The highest phonon has 22 meV. At shorter wavelengths the scattering keeps more of PBEsol's own screening.", "With a third as many wavevectors for the carriers, the mobility is 311% higher, so the value isn't converged.", "The remaining notes are on the crystal's structure and ground state.", "The crystal lies 24 meV per atom above another structure of this formula, one from Alexandria in space group R-3m, whose strongest bonds, judged by their lengths, form layers."], "on_the_method": {"known_error": "It leaves out defects, dopants, polarons and two-phonon scattering, and our tests, in which ten mobilities came out 0.7 to 3.2 times those measured, had no run that failed a check, as this one did."}}, "run_times": {"this_property": ["ABINIT, PBEsol search for band valleys with its ground state (2 atoms, bands with spin–orbit coupling): 3.0 min on 32 vCPUs (AMD EPYC).", "ABINIT, PBEsol DFPT electron–phonon coupling with its ground state and iterative Boltzmann mobilities (2 atoms, 4×4×4 q-mesh, k-meshes up to 42×42×42 near the band edge, bands with spin–orbit coupling): 12 min on 60 vCPUs (Intel Xeon)."]}}